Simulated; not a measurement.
{"formula": "La4FeGa3O12", "space_group": "P-1", "property": "Bader charges", "method": {"name": "r²SCAN+U (U = 2.5 eV on Fe), with Bader's analysis of the density", "program": "our DFT code", "known_error": "In our tests on over 100 crystals, our DFT code's and VASP's mean charges of an element differed by 0.01 e in the median, and by about 0.3 e at most, in perchlorates, where our DFT code's match a calculation with all the electrons."}, "notes": ["A Bader charge is not an oxidation state: in a salt it's usually smaller, and in an alloy it also counts how the atoms share the space.", "Our own script averages the atoms' charges, and gives any maximum of the density on a bond between two like atoms of a non-metal or metalloid to those atoms.", "The remaining notes are on the crystal's structure and ground state.", "In our tests on oxides, the gap in r²SCAN with a U missed measured ones by 0.5 eV on average, and was about as often too wide as too narrow.", "r²SCAN+U can choose the wrong magnetic order, or give one to a crystal that really has none."], "values": {"mean_charges_e": {"La": 2.16, "Fe": 1.91, "Ga": 1.99, "O": -1.38}, "mean_basin_volumes_Å3": {"La": 17.3, "Fe": 7.2, "Ga": 6.7, "O": 11.8}}, "structure": {"cell": {"a": 5.534, "b": 5.525, "c": 7.81, "alpha": 90.03, "beta": 89.97, "gamma": 89.99}, "sites": [["La", "2i", 0.0063, 0.476, 0.2511], ["La", "2i", 0.4947, 0.9754, 0.2509], ["Fe", "1a", 0, 0, 0], ["Ga", "1b", 0, 0, 0.5], ["Ga", "1e", 0.5, 0.5, 0], ["Ga", "1h", 0.5, 0.5, 0.5], ["O", "2i", 0.0706, 0.9893, 0.747], ["O", "2i", 0.223, 0.7174, 0.038], ["O", "2i", 0.2258, 0.7247, 0.4613], ["O", "2i", 0.2749, 0.225, 0.4615], ["O", "2i", 0.2826, 0.2217, 0.0378], ["O", "2i", 0.4276, 0.4893, 0.749]], "relaxed_in": "r²SCAN+U (U = 2.5 eV on Fe)", "starting_structure": "a calculated one from the Materials Project"}, "ground_state": {"method": "r²SCAN+U", "program": "our DFT code", "energy_above_hull_meV_per_atom": 6, "magnetic_order": "antiferromagnetic"}, "run_times": {"this_property": ["Our DFT code, r²SCAN+U single point with Bader charges (40 atoms, 90 k-points, spin-polarised): 85 s on 16 vCPUs (AMD EPYC)."]}}